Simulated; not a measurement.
{"film": "amorphous In–Ga–Zn oxide (In:Ga:Zn = 1:3:6)", "defect": "an oxygen vacancy", "method": "Plane-wave PAW DFT in VASP 6.6.1, with the potentials In_d, Ga_d_GW, Zn, O and H, at 450 eV, in a periodic amorphous cell of about 72 metal atoms, made self-consistent at the one k-point (¼, ¼, ¼). Each run begins with a rough one in PBEsol, which in a charged cell gives a BRMIX warning, as it starts from neutral atoms. Every run is a single point at a structure that r²SCAN relaxed in our DFT code, in a cell that a learned potential had quenched. A defect's structure is a minimum from a search about one site. It needn't be the lowest there, nor its charge the stable one. The cell has one defect for about 100 O, and a uniform background cancels any charge. Its O are matched to the perfect film's by the least movement, which also names any vacant site, and a distance from the defect is from the nearest of that site and its H. The O K edge is the absorption of X-rays by one O's 1s electron, in the dipole approximation, as the mean of three polarisations. The cell is made self-consistent, without spin, with a whole 1s electron or half of one taken from that O and from the cell, in the meta-GGA r²SCAN or LAK. With that density held, the empty levels are found at four special k-points. A line's energy is its level, plus the cost in total energy of the whole hole in the same functional, plus one constant for each method, which puts crystalline ZnO's highest peak at 537.6 eV, the median of seven published spectra, which span 1.1 eV. Lines are Gaussians, 1 eV wide at half height, and there are no vibrations or excitations of a second electron. Everything is for 528 to 548 eV. The edge is where the cross-section first reaches 0.25 Mb, the mean energy is weighted by it, and a peak is a maximum that stands out by 3% of the highest. An initial-state shift is the depth of r²SCAN's 1s level with no hole, less the mean in the perfect cell. For that, the levels of the half of the atoms that lie furthest from the defect are aligned with the perfect cell's. The O is the hydroxyl's, or at a vacancy the one within 4 Å whose level the vacancy changes most, up or down. It's compared with the O at the same site of the perfect film. A film's spectrum would be the mean over all its O. In, Ga and Zn count as bonded to O within 2.65, 2.35 and 2.5 Å, and to H within 2.45, 2.2 and 2.25, and H to O within 1.3.", "film's_making": "The film is modelled by 8 cubic, periodic and stoichiometric cells of 154 atoms, with no surface and no hydrogen of their own. A learned potential cooled each from a melt, at 10 K/ps from 1,900 to 700 K, at no pressure. r²SCAN relaxed the cells to zero pressure, though a cube keeps a shear stress of about 1 GPa, and aged them: it put a vacancy (neutral, and +2) or a proton at each O, or a hydride beside each metal atom, relaxed, undid that and relaxed again, and kept any form that was over 0.04 eV lower with no O–O or metal–metal bond. A wider search can still find lower ones. A sputtered or ALD film isn't made so, and its structure may differ.", "known_errors": "At three sites in r²SCAN with a whole hole, a 3×3×3 mesh in place of the four k-points changed the cross-section by 1% on average, and moved the edge and peaks by at most 0.1 eV, though a faint peak can come or go. No larger cell was tried, and no second code has repeated a spectrum.", "lab_check": "Six measured peaks of crystalline β-Ga₂O₃, In₂O₃ and Mg(OH)₂ were compared with our nearest ones. On the scale that we had fixed beforehand, from the highest peaks of ZnO and MgO, r²SCAN's with a whole hole were 1.0 eV off on average, or 30% of the peaks' spacing, which misses our bar of 15%. That matched different peaks of MgO, so after seeing the spectra we set the scale here on ZnO alone. On it the miss is 0.5 eV (15%) with a whole hole in either functional, which is no fresh test. Half a hole does as well on the oxides, but gives no separate first peak in the hydroxide. The heights weren't checked, and we found no measured spectrum of a film like these or of a defect.", "series": "O K edges: oxygen vacancies in amorphous In–Ga–Zn oxide (In:Ga:Zn = 1:3:6)", "cell": {"name": "cell 2, site 146", "atoms_with_no_defect": "In7 Ga21 Zn42 O84", "side_Å": 12.38, "film's_density_g/cm³": 5.44}, "charge": "0", "metals_about_the_vacant_site_in_the_perfect_film": "GaZn2", "atoms_within_4_Å_of_the_defect_or_described_below,_by_their_numbers_in_this_cell,_xyz_in_Å": "the vacant site: 0.00 0.00 0.00; Zn 64: 0.37 -1.46 -0.40; Ga 8: 0.68 0.84 -1.18; Zn 48: -0.38 -0.40 2.13; Zn 57: -0.92 2.26 0.85; O 136: 0.16 -2.12 1.66; O 144: 1.09 2.17 1.41; O 110: -2.14 -0.75 -1.70; O 116: 0.09 2.66 -1.12; O 101: -1.57 1.03 2.25; O 99: 2.56 1.07 -1.20; O 113: 2.44 -1.88 0.17; O 141: 0.37 0.71 -3.07; O 71: -0.34 -2.99 -1.33; Ga 26: -3.16 0.45 -0.82; O 103: -2.48 2.12 -0.50; O 90: -2.41 -2.59 0.87; In 1: 3.66 -0.03 0.18; O 93: 0.76 0.34 3.58; Ga 24: 2.02 1.48 2.79; Ga 11: 1.96 -2.71 1.76; Zn 39: -1.57 -0.07 -3.46; In 0: -2.47 -2.82 -1.20; O 98: 3.29 0.30 2.18", "O": "atom 136", "is": "the most changed O within 4 Å", "neighbours_(and_how_many_O_each_metal_has)": "Zn at 1.86 Å (3 O), Ga at 1.89 Å (4 O), Zn at 1.95 Å (3 O), Zn at 2.17 Å (3 O)", "from_the_defect_Å": 2.7, "in_the_perfect_film": "Ga at 1.87 Å (4 O), Zn at 1.92 Å (3 O), Zn at 1.95 Å (4 O), Zn at 2.14 Å (4 O)", "moved_from_there_Å": 0.12, "initial-state_shift_in_r²SCAN_eV": 0.64, "of_which_the_change_from_the_perfect_film_eV": 0.39, "absorption_in_the_perfect_film": {"cross-section_in_Mb_at_every_0.5_eV_from_528_eV": {"r²SCAN, whole hole": "0.00 0.00 0.00 0.00 0.00 0.00 0.00 0.02 0.06 0.15 0.32 0.59 0.91 1.25 1.32 1.10 0.98 0.87 0.75 0.68 0.66 0.61 0.60 0.61 0.64 0.64 0.58 0.57 0.55 0.48 0.42 0.41 0.43 0.43 0.43 0.43 0.47 0.46 0.39 0.34 0.34", "r²SCAN, half a hole": "0.00 0.00 0.00 0.00 0.00 0.00 0.02 0.05 0.10 0.18 0.31 0.48 0.72 1.08 1.21 1.17 1.13 0.99 0.90 0.88 0.84 0.79 0.74 0.77 0.83 0.78 0.71 0.70 0.66 0.60 0.54 0.52 0.53 0.54 0.53 0.57 0.58 0.51 0.44 0.41 0.44", "LAK, whole hole": "0.00 0.00 0.00 0.00 0.00 0.00 0.00 0.02 0.08 0.21 0.41 0.66 0.93 1.21 1.20 1.01 0.94 0.83 0.70 0.63 0.62 0.58 0.57 0.58 0.60 0.60 0.55 0.55 0.53 0.48 0.42 0.40 0.42 0.42 0.42 0.42 0.46 0.45 0.38 0.33 0.33"}, "peaks_in_eV_(and_Mb)": {"r²SCAN, whole hole": "534.8 (1.35), 540.3 (0.65), 546.2 (0.48)", "r²SCAN, half a hole": "534.9 (1.21), 540.0 (0.83), 545.8 (0.59)", "LAK, whole hole": "534.7 (1.25), 546.2 (0.47)"}, "edge_eV": {"r²SCAN, whole hole": 532.82, "r²SCAN, half a hole": 532.78, "LAK, whole hole": 532.62}, "mean_energy_eV": {"r²SCAN, whole hole": 539.05, "r²SCAN, half a hole": 539.41, "LAK, whole hole": 538.99}}, "absorption_with_the_defect": {"cross-section_in_Mb_at_every_0.5_eV_from_528_eV": {"r²SCAN, whole hole": "0.00 0.00 0.00 0.00 0.00 0.00 0.00 0.02 0.09 0.26 0.45 0.71 0.97 1.13 1.22 1.08 0.80 0.67 0.69 0.72 0.66 0.59 0.60 0.62 0.60 0.60 0.56 0.50 0.46 0.46 0.48 0.48 0.48 0.48 0.47 0.47 0.47 0.48 0.43 0.36 0.34", "r²SCAN, half a hole": "0.00 0.00 0.00 0.00 0.00 0.00 0.02 0.05 0.13 0.28 0.48 0.67 0.88 1.12 1.23 1.08 0.88 0.80 0.85 0.86 0.77 0.76 0.79 0.78 0.78 0.75 0.66 0.57 0.53 0.55 0.57 0.59 0.58 0.58 0.57 0.57 0.59 0.55 0.46 0.41 0.43", "LAK, whole hole": "0.00 0.00 0.00 0.00 0.00 0.00 0.00 0.04 0.14 0.31 0.52 0.83 0.97 1.04 1.11 0.96 0.75 0.66 0.67 0.66 0.61 0.57 0.58 0.59 0.57 0.57 0.53 0.47 0.44 0.44 0.46 0.47 0.47 0.46 0.46 0.46 0.46 0.47 0.41 0.35 0.33"}, "peaks_in_eV_(and_Mb)": {"r²SCAN, whole hole": "535.0 (1.22), 537.4 (0.72)", "r²SCAN, half a hole": "534.9 (1.23), 537.3 (0.87), 539.0 (0.79), 543.6 (0.59)", "LAK, whole hole": "534.9 (1.11), 543.9 (0.47)"}, "edge_eV": {"r²SCAN, whole hole": 532.48, "r²SCAN, half a hole": 532.41, "LAK, whole hole": 532.33}, "mean_energy_eV": {"r²SCAN, whole hole": 539.1, "r²SCAN, half a hole": 539.34, "LAK, whole hole": 539.03}}, "change_from_the_perfect_film_eV": {"edge": {"r²SCAN, whole hole": -0.34, "r²SCAN, half a hole": -0.38, "LAK, whole hole": -0.29}, "mean energy": {"r²SCAN, whole hole": 0.05, "r²SCAN, half a hole": -0.07, "LAK, whole hole": 0.03}}, "run_times": ["r²SCAN ground state, with core levels and field gradients, in VASP, 2 runs (153 to 154 atoms): 350 to 357 s each on 16 vCPUs (AMD EPYC, Intel Xeon).", "r²SCAN single point with a core hole, and its absorption at that density, in VASP, 2 runs (153 to 154 atoms): 1,613 to 1,747 s each on 16 vCPUs (AMD EPYC).", "r²SCAN single point with half a core hole, and its absorption at that density, in VASP, 2 runs (153 to 154 atoms): 1,564 to 1,993 s each on 16 vCPUs (AMD EPYC).", "LAK single point with a core hole, and its absorption at that density, in VASP, 2 runs (153 to 154 atoms): 1,654 to 1,976 s each on 16 vCPUs (AMD EPYC, Intel Xeon).", "LAK ground state, with core levels and field gradients, in VASP, 2 runs (153 to 154 atoms): 586 to 596 s each on 16 vCPUs (AMD EPYC, Intel Xeon)."]}